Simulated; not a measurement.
{"material": "amorphous Si₇₄Al₂₆ oxynitride with 68% N", "family": "silicate glasses and oxynitrides", "design": {"base": "Si", "second": "Al", "second_percent": 26, "third": null, "third_percent": 0, "fourth": null, "fourth_percent": 0, "nitrogen": 68}, "nominal_atomic_percent": {"Al": 10.85, "N": 39.61, "O": 18.64, "Si": 30.89}, "method": "One cell of this glass, which learned potentials quenched from the melt and DFT then relaxed. One cell's values scatter about the glass's. Springs kept the hot anions from pairing. So fast a quench leaves more disorder than a real glass has, and the composition may really crystallise or unmix. VASP then calculated the cells in r²SCAN+rVV10 at one k-point, without spin. A cell counts as relaxed if no force is over 0.15 eV/Å. A learned potential proposes how the ions follow a strain or a field, and directions in which it slides are pinned. That can leave one cell's modulus a fifth too high. The moduli are Voigt's averages, an upper bound. Neighbours are counted within 1.32 times the cation's usual distance to its three nearest anions, and their means are over the cations. The mean bond length averages each kind of bond's median. The formation energy is from the elements' crystals and molecules, whose runs had their own cutoff and k-meshes, with no correction. The electrons' responses are plain r²SCAN's. The spectrum is of independent electrons on a finer mesh, with the empty bands raised by HSE06's shift. Tauc's line is fitted where α is 30,000 to 200,000 per cm, and no gap is given where it ends well below the cells' lowest transitions. The index is at 633 nm, from ε∞ in a finite field, with that spectrum's dispersion.", "check_against_measurements": {"summary": "Against measurements on dense films and bulk glasses of oxides and oxynitrides, this method's mean error, and its root-mean-square error in a change, were: density 1% low and 5% (45 cases); Young's modulus 18% low and 21% (29 cases); index 1% high and 3% (34 cases); dielectric constant κ 3% low and 37% (76 cases); Tauc gap 13% low and 23% (31 cases, and 1 with no value). Over amorphous materials of all sorts, they were 1% high and 2% for 50 bond lengths, and 1% high and 13% for 53 coordination numbers. No formation energy or thermal conductivity was compared.", "properties": {"density": {"bar": "met", "least_change_taken_as_resolved": "12%"}, "Young's modulus": {"bar": "missed, with an error in a change of 21% (23% among films), against a bar of 11% and 64% for predicting no change", "least_change_taken_as_resolved": "26%"}, "refractive index": {"bar": "missed, with an error in a change of 4.1% among films, against a bar of 3.5% and 19% for predicting no change", "least_change_taken_as_resolved": "7%"}, "dielectric constant κ": {"bar": "missed, with an error in a change of 37% (45% among films), against a bar of 15% and 90% for predicting no change", "least_change_taken_as_resolved": "45%"}, "Tauc gap": {"bar": "missed, with an error in a change of 23%, against a bar of 9% and 39% for predicting no change", "least_change_taken_as_resolved": "26%"}, "mean bond length": {"bar": "missed, with an error in a change of 2.7% among films, against a bar of 2% and 22% for predicting no change", "least_change_taken_as_resolved": "4%"}, "mean coordination number": {"bar": "missed, with an error in a change of 13% (15% among films), against a bar of 10% and 69% for predicting no change", "least_change_taken_as_resolved": "17%"}}}, "atoms_in_the_cell": {"Al": 10, "N": 38, "O": 18, "Si": 30}, "density_g_per_cm3": 2.931, "youngs_modulus_gpa": 219.685, "mean_coordination": 4.025, "mean_bond_length_angstrom": 1.752, "formation_energy_ev_per_atom": -1.676, "bulk_modulus_gpa": 150.33, "shear_modulus_gpa": 87.424, "failures": [], "structure_from_the_learned_potential": {"cubic_cell_side_angstrom": 10.316, "positions_angstrom": {"Al": [[1.372, 8.95, 7.924], [7.891, 6.012, 8.073], [6.129, 8.424, 7.148], [0.429, 1.425, 6.735], [7.434, 7.5, 2.404], [5.64, 3.03, 4.823], [3.04, 8.454, 3.513], [6.388, 0.991, 7.286], [1.851, 3.02, 8.596], [1.241, 0.466, 9.822]], "N": [[3.763, 8.369, 1.826], [6.246, 3.244, 2.97], [10.029, 8.318, 7.174], [1.758, 2.76, 6.773], [6.805, 1.889, 5.722], [2.778, 4.498, 9.085], [0.946, 0.378, 8.087], [0.812, 2.93, 1.864], [4.885, 0.265, 0.148], [4.118, 6.331, 10.01], [4.553, 0.31, 7.444], [3.468, 3.494, 1.928], [8.872, 2.25, 3.667], [7.312, 1.07, 1.606], [3.825, 6.299, 7.206], [1.42, 1.849, 4.263], [3.301, 10.065, 4.476], [9.791, 5.33, 7.357], [7.943, 4.356, 8.809], [5.374, 4.878, 5.222], [10.011, 0.739, 0.644], [6.691, 1.77, 8.991], [4.592, 5.609, 2.451], [9.382, 0.463, 5.831], [8.087, 7.202, 9.423], [5.411, 4.334, 8.128], [6.552, 6.976, 3.859], [1.313, 6.54, 5.637], [7.545, 9.694, 10.229], [5.567, 3.853, 0.226], [1.234, 9.184, 3.217], [1.537, 7.103, 8.387], [0.083, 3.001, 9.321], [2.752, 9.534, 9.728], [2.698, 0.715, 1.947], [0.129, 4.393, 4.388], [6.651, 6.657, 6.845], [3.703, 7.057, 4.498]], "O": [[5.556, 8.501, 8.862], [1.791, 5.863, 2.781], [8.253, 8.207, 5.318], [4.099, 2.294, 5.226], [7.414, 9.673, 7.242], [5.256, 8.86, 5.754], [8.605, 3.229, 1.193], [2.771, 8.688, 6.628], [9.253, 2.915, 6.255], [6.15, 7.603, 1.038], [10.008, 7.045, 3.494], [2.311, 1.984, 10.088], [8.704, 9.034, 2.358], [2.763, 4.245, 4.433], [0.047, 7.858, 0.917], [8.277, 5.39, 5.268], [8.379, 6.33, 1.599], [10.101, 5.527, 10.023]], "Si": [[6.511, 0.779, 0.085], [5.167, 3.891, 1.857], [7.705, 2.526, 2.41], [2.031, 0.382, 3.553], [0.425, 6.787, 7.131], [10.308, 8.326, 2.514], [4.238, 10.003, 8.979], [2.379, 2.31, 1.402], [2.878, 6.18, 8.713], [3.527, 9.844, 0.989], [8.88, 9.278, 6.414], [2.919, 7.063, 5.986], [0.207, 2.865, 3.498], [9.61, 4.408, 8.938], [9.491, 4.468, 5.822], [6.577, 3.466, 9.114], [7.465, 6.795, 5.263], [6.857, 8.228, 9.902], [2.996, 4.791, 2.93], [9.262, 6.744, 0.326], [5.254, 5.417, 6.826], [3.96, 9.788, 5.989], [4.41, 4.636, 9.529], [5.096, 6.151, 4.094], [0.762, 5.959, 4.086], [8.422, 1.753, 5.287], [2.577, 2.803, 5.3], [4.524, 7.004, 1.182], [8.581, 10.287, 1.144], [9.976, 2.505, 0.616]]}}, "structure_relaxed_by_dft": {"cubic_cell_side_angstrom": 10.307, "positions_angstrom": {"Al": [[1.396, 8.945, 7.93], [7.888, 6.0, 8.07], [6.136, 8.419, 7.139], [0.429, 1.441, 6.709], [7.431, 7.499, 2.415], [5.636, 3.025, 4.815], [3.031, 8.443, 3.508], [6.389, 0.994, 7.276], [1.851, 3.014, 8.588], [1.229, 0.474, 9.792]], "N": [[3.747, 8.36, 1.82], [6.24, 3.25, 2.975], [10.027, 8.328, 7.192], [1.743, 2.793, 6.764], [6.801, 1.888, 5.713], [2.779, 4.484, 9.09], [0.982, 0.393, 8.047], [0.81, 2.928, 1.864], [4.877, 0.265, 0.145], [4.12, 6.321, 10.003], [4.559, 0.302, 7.43], [3.465, 3.499, 1.915], [8.866, 2.253, 3.66], [7.306, 1.078, 1.604], [3.818, 6.282, 7.2], [1.414, 1.849, 4.269], [3.308, 10.052, 4.471], [9.78, 5.329, 7.353], [7.942, 4.34, 8.79], [5.36, 4.869, 5.219], [10.007, 0.743, 0.635], [6.684, 1.76, 8.979], [4.586, 5.613, 2.442], [9.381, 0.457, 5.816], [8.073, 7.186, 9.421], [5.404, 4.314, 8.12], [6.546, 6.964, 3.866], [1.304, 6.545, 5.63], [7.533, 9.681, 10.23], [5.571, 3.84, 0.227], [1.235, 9.18, 3.216], [1.543, 7.095, 8.377], [0.086, 2.996, 9.314], [2.743, 9.526, 9.706], [2.702, 0.721, 1.954], [0.127, 4.397, 4.381], [6.642, 6.638, 6.849], [3.688, 7.044, 4.488]], "O": [[5.549, 8.499, 8.851], [1.779, 5.866, 2.762], [8.245, 8.186, 5.337], [4.089, 2.298, 5.22], [7.411, 9.672, 7.238], [5.263, 8.834, 5.742], [8.592, 3.235, 1.188], [2.783, 8.677, 6.63], [9.264, 2.901, 6.243], [6.142, 7.603, 1.047], [9.989, 7.048, 3.501], [2.305, 1.98, 10.079], [8.693, 9.032, 2.36], [2.75, 4.247, 4.412], [0.041, 7.844, 0.925], [8.265, 5.366, 5.265], [8.363, 6.317, 1.61], [10.091, 5.517, 10.017]], "Si": [[6.503, 0.778, 0.087], [5.165, 3.89, 1.856], [7.696, 2.53, 2.411], [2.036, 0.385, 3.559], [0.421, 6.796, 7.13], [10.297, 8.324, 2.52], [4.237, 9.987, 8.966], [2.375, 2.307, 1.402], [2.876, 6.166, 8.71], [3.515, 9.838, 0.983], [8.883, 9.274, 6.415], [2.913, 7.054, 5.987], [0.206, 2.872, 3.497], [9.606, 4.398, 8.93], [9.494, 4.462, 5.819], [6.576, 3.455, 9.101], [7.457, 6.774, 5.268], [6.847, 8.218, 9.898], [2.988, 4.798, 2.912], [9.247, 6.728, 0.334], [5.244, 5.404, 6.824], [3.968, 9.771, 5.98], [4.41, 4.621, 9.529], [5.087, 6.146, 4.094], [0.759, 5.96, 4.081], [8.415, 1.745, 5.276], [2.567, 2.814, 5.298], [4.513, 7.002, 1.182], [8.573, 10.284, 1.139], [9.966, 2.51, 0.615]]}}, "run_times": ["melt and quench on the learned potential PET-MAD-S 1.6 (with VASP's single points, to correct its pressure), 6 runs (96 to 103 atoms): 4,133 to 4,605 s each on 4 vCPUs (Intel Xeon).", "r²SCAN+rVV10 relaxation in VASP, 6 runs (96 to 103 atoms): 281 to 454 s each on 16 vCPUs (AMD EPYC).", "r²SCAN response to a field in VASP, 4 runs (96 to 103 atoms): 607 to 1,044 s each on 16 vCPUs (AMD EPYC).", "r²SCAN+rVV10 force constants in VASP, 4 runs (96 to 103 atoms): 397 to 590 s each on 16 vCPUs (AMD EPYC, Intel Xeon).", "r²SCAN+rVV10 elastic constants in VASP, 6 runs (96 to 103 atoms): 381 to 813 s each on 16 vCPUs (AMD EPYC).", "HSE06 levels in VASP, 4 runs (96 to 103 atoms): 80 to 176 s each on 16 vCPUs (AMD EPYC, Intel Xeon).", "r²SCAN optical spectrum in VASP, 4 runs (96 to 103 atoms): 243 to 470 s each on 16 vCPUs (AMD EPYC)."]}